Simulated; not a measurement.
{"material": "amorphous Hf₅₄Si₂₀Ta₁₄Nb₁₂ oxide", "family": "optical oxide films and glasses", "design": {"base": "Hf", "second": "Nb", "second_percent": 12, "third": "Si", "third_percent": 20, "fourth": "Ta", "fourth_percent": 14}, "nominal_atomic_percent": {"Hf": 17.25, "Nb": 3.83, "O": 68.05, "Si": 6.39, "Ta": 4.47}, "method": "One cell of this glass, which learned potentials quenched from the melt and DFT then relaxed. One cell's values scatter about the glass's. Springs kept the hot anions from pairing. So fast a quench leaves more disorder than a real glass has, and the composition may really crystallise or unmix. VASP then calculated the cells in r²SCAN+rVV10 at one k-point, without spin. A cell counts as relaxed if no force is over 0.15 eV/Å. A learned potential proposes how the ions follow a strain or a field, and directions in which it slides are pinned. That can leave one cell's modulus a fifth too high. The moduli are Voigt's averages, an upper bound. Neighbours are counted within 1.32 times the cation's usual distance to its three nearest anions, and their means are over the cations. The mean bond length averages each kind of bond's median. The formation energy is from the elements' crystals and molecules, whose runs had their own cutoff and k-meshes, with no correction. The electrons' responses are plain r²SCAN's. The spectrum is of independent electrons on a finer mesh, with the empty bands raised by HSE06's shift. Tauc's line is fitted where α is 30,000 to 200,000 per cm, and no gap is given where it ends well below the cells' lowest transitions. The index is at 633 nm, from ε∞ in a finite field, with that spectrum's dispersion.", "check_against_measurements": {"summary": "Against measurements on dense films and bulk glasses of oxides and oxynitrides, this method's mean error, and its root-mean-square error in a change, were: density 1% low and 5% (45 cases); Young's modulus 18% low and 21% (29 cases); index 1% high and 3% (34 cases); dielectric constant κ 3% low and 37% (76 cases); Tauc gap 13% low and 23% (31 cases, and 1 with no value). Over amorphous materials of all sorts, they were 1% high and 2% for 50 bond lengths, and 1% high and 13% for 53 coordination numbers. No formation energy or thermal conductivity was compared.", "properties": {"density": {"bar": "met", "least_change_taken_as_resolved": "12%"}, "Young's modulus": {"bar": "missed, with an error in a change of 21% (23% among films), against a bar of 11% and 64% for predicting no change", "least_change_taken_as_resolved": "26%"}, "refractive index": {"bar": "missed, with an error in a change of 4.1% among films, against a bar of 3.5% and 19% for predicting no change", "least_change_taken_as_resolved": "7%"}, "dielectric constant κ": {"bar": "missed, with an error in a change of 37% (45% among films), against a bar of 15% and 90% for predicting no change", "least_change_taken_as_resolved": "57%"}, "Tauc gap": {"bar": "missed, with an error in a change of 23%, against a bar of 9% and 39% for predicting no change", "least_change_taken_as_resolved": "26%"}, "mean bond length": {"bar": "missed, with an error in a change of 2.7% among films, against a bar of 2% and 22% for predicting no change", "least_change_taken_as_resolved": "4%"}, "mean coordination number": {"bar": "missed, with an error in a change of 13% (15% among films), against a bar of 10% and 69% for predicting no change", "least_change_taken_as_resolved": "17%"}}}, "atoms_in_the_cell": {"Hf": 17, "Nb": 3, "O": 66, "Si": 6, "Ta": 5}, "density_g_per_cm3": 7.329, "youngs_modulus_gpa": 123.904, "mean_coordination": 5.742, "mean_bond_length_angstrom": 2.022, "formation_energy_ev_per_atom": -3.343, "bulk_modulus_gpa": 100.004, "shear_modulus_gpa": 47.895, "failures": [], "structure_from_the_learned_potential": {"cubic_cell_side_angstrom": 10.752, "positions_angstrom": {"Hf": [[1.744, 2.845, 2.01], [4.408, 10.488, 6.013], [6.878, 4.889, 9.63], [2.427, 6.313, 8.011], [7.868, 0.666, 4.876], [10.341, 7.545, 7.35], [9.994, 8.41, 3.33], [1.285, 7.459, 0.319], [10.209, 0.232, 0.582], [5.299, 7.865, 9.221], [2.024, 10.42, 2.85], [6.727, 10.401, 0.486], [7.174, 5.884, 1.962], [0.171, 2.257, 4.93], [6.575, 8.71, 3.785], [2.025, 9.57, 8.932], [8.435, 2.747, 1.863]], "Nb": [[1.315, 9.408, 5.716], [10.068, 4.133, 7.642], [5.567, 2.171, 7.408]], "O": [[6.716, 6.596, 8.266], [6.379, 9.883, 2.268], [1.536, 2.693, 6.342], [1.395, 1.529, 3.522], [9.08, 4.801, 2.155], [4.588, 8.549, 4.866], [2.771, 10.503, 4.737], [6.327, 3.246, 8.795], [0.436, 3.804, 3.486], [3.728, 2.618, 2.658], [1.656, 7.721, 6.583], [8.276, 10.635, 6.68], [5.221, 4.007, 4.376], [2.132, 5.711, 10.099], [3.321, 7.884, 9.049], [1.069, 9.494, 0.028], [3.033, 3.204, 0.102], [10.207, 8.596, 5.577], [10.644, 7.422, 1.602], [3.205, 7.106, 1.172], [6.924, 2.46, 5.736], [6.638, 4.789, 6.508], [1.768, 1.019, 9.09], [8.222, 1.003, 0.903], [5.038, 5.852, 10.1], [3.002, 4.376, 8.013], [8.072, 7.33, 3.08], [2.271, 0.929, 1.131], [0.941, 7.599, 9.037], [8.733, 4.619, 8.759], [6.993, 9.097, 9.566], [0.278, 9.635, 7.708], [9.869, 4.049, 5.625], [10.573, 6.56, 4.121], [6.551, 2.594, 2.692], [7.679, 4.785, 4.133], [5.913, 0.475, 7.623], [6.093, 10.583, 4.805], [9.163, 7.818, 8.95], [5.224, 8.617, 0.346], [3.757, 10.248, 9.751], [9.735, 2.201, 7.08], [8.836, 6.346, 6.581], [1.268, 8.78, 3.88], [5.149, 4.722, 1.832], [6.498, 7.247, 5.694], [0.482, 5.635, 7.437], [10.5, 2.188, 1.218], [4.079, 6.473, 6.756], [2.712, 10.06, 7.076], [4.189, 1.783, 6.183], [0.568, 3.401, 8.835], [9.589, 0.449, 9.372], [7.616, 6.826, 0.178], [5.148, 8.799, 7.314], [9.042, 1.999, 3.807], [10.708, 10.19, 2.37], [2.249, 4.837, 1.914], [8.744, 9.296, 0.535], [8.414, 9.713, 3.977], [3.615, 9.388, 2.258], [4.007, 2.085, 8.732], [0.142, 0.353, 5.696], [5.358, 1.125, 0.312], [7.381, 4.15, 0.628], [5.543, 7.316, 2.524]], "Si": [[7.267, 6.263, 6.767], [4.386, 8.133, 1.649], [8.258, 8.196, 10.184], [4.932, 7.66, 6.158], [6.657, 3.97, 5.103], [5.109, 3.38, 2.85]], "Ta": [[2.199, 2.701, 8.059], [3.604, 1.191, 10.46], [9.801, 0.381, 7.552], [3.461, 5.032, 0.538], [9.77, 4.993, 3.94]]}}, "structure_relaxed_by_dft": {"cubic_cell_side_angstrom": 10.723, "positions_angstrom": {"Hf": [[1.667, 2.877, 1.993], [4.381, 10.485, 6.024], [6.965, 4.893, 9.597], [2.419, 6.259, 8.004], [7.8, 0.645, 4.899], [10.327, 7.5, 7.298], [9.97, 8.403, 3.321], [1.274, 7.408, 0.311], [10.176, 0.246, 0.59], [5.291, 7.823, 9.192], [2.022, 10.434, 2.829], [6.694, 10.357, 0.492], [7.137, 5.852, 1.971], [0.1, 2.277, 4.883], [6.546, 8.665, 3.805], [2.042, 9.524, 8.925], [8.388, 2.735, 1.875]], "Nb": [[1.351, 9.364, 5.682], [10.155, 4.024, 7.627], [5.57, 2.247, 7.452]], "O": [[6.737, 6.579, 8.234], [6.39, 9.832, 2.277], [1.418, 2.9, 6.239], [1.349, 1.552, 3.495], [9.016, 4.798, 2.163], [4.516, 8.533, 4.875], [2.794, 10.532, 4.716], [6.505, 3.17, 8.78], [0.346, 3.821, 3.452], [3.67, 2.562, 2.653], [1.669, 7.655, 6.533], [8.26, 10.537, 6.672], [5.108, 3.982, 4.394], [2.15, 5.676, 10.059], [3.308, 7.856, 9.051], [1.092, 9.441, 0.046], [3.021, 3.202, 0.156], [10.209, 8.615, 5.542], [10.594, 7.412, 1.589], [3.201, 7.094, 1.166], [6.799, 2.443, 5.696], [6.606, 4.769, 6.491], [1.889, 1.014, 8.921], [8.188, 1.003, 0.889], [5.068, 5.804, 10.076], [3.055, 4.322, 7.964], [8.063, 7.287, 3.105], [2.147, 0.941, 1.074], [0.941, 7.55, 8.996], [8.81, 4.616, 8.726], [6.978, 9.07, 9.527], [0.321, 9.565, 7.675], [9.765, 4.066, 5.607], [10.596, 6.579, 4.124], [6.498, 2.578, 2.727], [7.567, 4.795, 4.09], [5.916, 0.533, 7.52], [6.026, 10.546, 4.791], [9.151, 7.801, 8.898], [5.231, 8.576, 0.347], [3.783, 10.237, 9.725], [9.636, 2.158, 6.986], [8.8, 6.394, 6.456], [1.298, 8.777, 3.835], [5.112, 4.696, 1.861], [6.448, 7.228, 5.657], [0.497, 5.596, 7.386], [10.424, 2.218, 1.222], [4.125, 6.458, 6.843], [2.747, 9.928, 7.046], [3.904, 1.825, 6.452], [0.69, 3.284, 8.736], [9.665, 0.447, 9.334], [7.618, 6.794, 0.161], [5.161, 8.804, 7.303], [8.962, 1.958, 3.811], [10.66, 10.183, 2.38], [2.213, 4.854, 1.918], [8.73, 9.276, 0.527], [8.373, 9.677, 4.002], [3.622, 9.403, 2.239], [4.143, 2.189, 8.858], [0.233, 0.386, 5.736], [5.322, 1.11, 0.42], [7.33, 4.134, 0.641], [5.517, 7.294, 2.54]], "Si": [[7.249, 6.254, 6.72], [4.374, 8.125, 1.65], [8.253, 8.174, 10.14], [4.9, 7.655, 6.161], [6.57, 3.964, 5.071], [5.043, 3.341, 2.863]], "Ta": [[2.378, 2.606, 7.823], [3.599, 1.209, 10.465], [9.81, 0.342, 7.495], [3.473, 5.015, 0.557], [9.691, 5.055, 3.961]]}}, "run_times": ["melt and quench on the learned potential PET-MAD-S 1.6 (with VASP's single points, to correct its pressure), 6 runs (97 to 100 atoms): 7,633 to 7,757 s each on 4 vCPUs (AMD EPYC).", "r²SCAN+rVV10 relaxation in VASP, 6 runs (97 to 100 atoms): 473 to 1,576 s each on 16 vCPUs (AMD EPYC).", "r²SCAN response to a field in VASP, 4 runs (97 to 100 atoms): 1,648 to 2,662 s each on 16 vCPUs (AMD EPYC).", "r²SCAN+rVV10 force constants in VASP, 4 runs (97 to 100 atoms): 588 to 924 s each on 16 vCPUs (AMD EPYC, Intel Xeon).", "r²SCAN+rVV10 elastic constants in VASP, 6 runs (97 to 100 atoms): 1,213 to 1,475 s each on 16 vCPUs (AMD EPYC, Intel Xeon).", "HSE06 levels in VASP, 4 runs (97 to 100 atoms): 239 to 254 s each on 16 vCPUs (AMD EPYC).", "r²SCAN optical spectrum in VASP, 4 runs (97 to 100 atoms): 799 to 894 s each on 16 vCPUs (AMD EPYC)."]}